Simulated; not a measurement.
{"formula": "Na10Be4Si4O17", "space_group": "P-43m", "property": "quasiparticle band gap", "method": {"name": "G₀W₀ from r²SCAN, without phonons or spin–orbit coupling", "program": "dft", "known_error": "In our tests on 11 crystals to which it gave over 7 eV, G₀W₀ from r²SCAN missed the measured band gap by 0.45 eV on average and by up to 0.9, and was too wide in all five oxides and too narrow in three of four fluorides."}, "notes": ["Excitons absorb light below this gap: by some tens of meV in a covalent semiconductor, by up to several tenths of an eV in an oxide, and by 1 to 4 eV where molecular ions or separate groups, such as NO₂⁻ or VO₄³⁻, hold them.", "The DFT code gives the quasiparticle levels, and our own scripts extrapolate them in plane waves and k-points and interpolate them onto a denser mesh of k-points."], "caution": "Some of these results are doubtful; see the notes after them.", "values": {"band_gap_eV": 7.71, "gap_type": "indirect", "valence_top_at": "R", "conduction_bottom_at": "Γ", "least_direct_gap_eV": 8.19, "least_direct_gap_at": "Γ", "numerical_error_eV": 0.11, "quasiparticle_weight_at_valence_top": 0.81, "quasiparticle_weight_at_conduction_bottom": 0.88, "gap_between_the_same_states_in_r²SCAN_eV": 4.88, "gap_between_the_same_states_with_bare_exchange_eV": 14.2}, "structure": {"cell": {"a": 7.254}, "sites": [["Na", "3c", 0, 0.5, 0.5], ["Na", "3d", 0.5, 0, 0], ["Na", "4e", 0.3403, 0.3403, 0.3403], ["Be", "4e", 0.1331, 0.1331, 0.1331], ["Si", "4e", 0.7794, 0.7794, 0.7794], ["O", "1a", 0, 0, 0], ["O", "4e", 0.6526, 0.6526, 0.6526], ["O", "12i", 0.2612, 0.2612, 0.0001]], "relaxed_in": "r²SCAN", "starting_structure": "a calculated one from the Materials Project"}, "ground_state": {"method": "r²SCAN", "program": "dft", "energy_above_hull_meV_per_atom": 3, "band_gap_eV": 4.88, "magnetic_order": "none"}, "notes_on_the_results": {"notes": ["Those differ slightly, which adds to the error of any difference between the runs, and can by itself fail a check.", "On 16 k-points, with the screening and the empty bands cut off at 100 eV, G₀W₀'s gap is an unconverged 7.03 eV. Extrapolating the mesh, from 8 and 16 points, changes that by −0.02 eV. Extrapolating the basis, by runs with harder PAW files and cutoffs of up to 260 eV on a coarser mesh, and by a remainder that is fitted to higher cutoffs in small cells, changes it by +0.71 eV. The numerical error is about ±0.11 eV, mostly from the basis.", "Leaving out phonons usually makes so wide a gap wider than the real one, but G₀W₀ itself can fall short here, and the two errors then partly cancel: against measured gaps with the phonons' narrowing removed, G₀W₀ from r²SCAN was 0.3 eV too narrow in MgO and 0.9 in LiF."]}, "run_times": {"this_property": ["G₀W₀@r²SCAN quasiparticle energies with their ground state, 2 runs (35 atoms, 975 bands, 100 eV screening cutoff): 42 s (2 k-points) and 90 s (2×2×2 k-mesh) on 4 vCPUs (Intel Xeon).", "G₀W₀@r²SCAN quasiparticle energies with their ground state (35 atoms, 16 k-points, 975 bands, 100 eV screening cutoff): 71 s on 16 vCPUs (Intel Xeon).", "G₀W₀@r²SCAN quasiparticle energies with their ground state (35 atoms, 2 k-points, 1,044 bands, 105 eV screening cutoff): 10 min on 4 vCPUs (Intel Xeon).", "G₀W₀@r²SCAN quasiparticle energies with their ground state, 2 runs (35 atoms, 2 k-points): 5.7 min (1,949 bands, 165 eV screening cutoff) and 46 min (3,745 bands, 260 eV screening cutoff) on 16 vCPUs (Intel Xeon).", "Together these used 15 vCPU-hours."]}}